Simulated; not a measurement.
{"material": "amorphous Al₂O₃", "defect": "Ge in place of Al", "method": "These results are calculated by density functional theory, in the hybrid HSE06 unless a key names another functional. The film is modelled by 6 periodic cells, with no surface, which were chosen from 8 for a low energy and a wide gap. First the learned potential PET-MAD-S 1.6 quenched them from the melt at about 60 K/ps, with springs to keep hot anions from pairing. r²SCAN then aged each by keeping whichever of over 100 local disturbances lowered it, and r²SCAN+rVV10 relaxed it to zero stress. Plain r²SCAN then relaxed its atoms once more. Each site is a random Al atom of a cell. The film only relaxes about the defect, and isn't melted or annealed with it, so an impurity that was there during growth may be bonded otherwise. Our plane-wave PAW DFT code relaxed each charge at fixed volume and spin, first in r²SCAN (500 eV) from distorted starts and from the neighbouring charges' structures, and then in HSE06 (450 eV) from the best of those, at the k-point (¼, ¼, ¼), with Γ too for the band edges. Spin–orbit coupling and zero-point motion are left out. Charged cells have Kumagai and Oba's correction, and vertical levels that of Gake et al., both in our own code, with the film's dielectric constants from perturbation theory in r²SCAN, at Γ in one to three of its cells.", "known_error": "In our tests, mostly on vacancies, H and main-group guests in oxides and nitrides, a site's thermodynamic level in HSE06 moved by 0.05 eV in VASP at the same structures (root mean square), by 0.2 in a cell four times as large, and by 0.2 with 60% more starts, which moved a mean of six sites by 0.1. Most hardly moved, and a few by 1 eV or more. Those starts moved HSE06's vertical levels by 0.4 eV, and formation energies in both HSE06 and r²SCAN by 0.2, apart from two sites in Si₃N₄. Where we compared them, HSE06's gaps of such cells lay from about 1.5 eV under measured ones (SiO₂ and AlN) to about 1 over (Nb₂O₅), so whether a level near an edge is in a real film's gap isn't settled.", "check_against_measurements": "In HSE06, eleven vertical levels in amorphous oxides were 0.9 eV from measured absorption, photoemission and detrapping energies (root mean square), which misses our bar of 0.6, though an absorption also has the attraction that these leave out. The error in a change was 1.2 eV, against 2.1 for predicting none. HSE06's thermodynamic levels in two silicate glasses failed against redox potentials in melts: under 80% of pairs were in order, and changes were worse than predicting none. A melt compensates each charge and these cells don't, and the errors follow the defect's charge, by about 1 eV for each unit.", "definitions": "A level is the Fermi level at which two relaxed charges are equal in energy, whatever barrier lies between them. A vertical level keeps the atoms of its first charge, and has no attraction between electron and hole. Each method's edges are its own highest filled and lowest empty levels of the same cell with nothing added. They can be tail states, and they and the film's own traps can lie on the miscoordinated atoms that a fast quench leaves. U is the level at which a charge gains an electron less that at which it loses one. It is given only at sites where every carrier is on or beside the defect, and the spin on the Ge changes in both steps with no bond between anions made or broken, so its mean needn't be the difference of the mean levels. A carrier counts as spread if under about half of it lies in a sphere of 15 atoms' volume. So small a cell can't hold a shallow, hydrogen-like state. A state with no unpaired electron is spin-restricted. Each method has its own state of each charge, which is the lowest that it found, except that one with a spread carrier has to be 0.7 eV lower to count, and one with a carrier trapped elsewhere 0.5 eV. Charges that weren't tried can be lower, as the film itself can trap further carriers. A bond is any contact within 0.45 Å of the covalent radii's sum that no third atom bridges at over 80°. Formation energies have the Fermi level at the method's own valence edge, and exchange atoms with Ge and fcc Al. They leave out what the glass itself gained, where undoing the defect shows a gain. If the Ge held all the change, its formal valence would be the charge plus 3. An atom's spin or share is that in its Voronoi cell.", "charges_tried": ["+1", "0", "−1"], "site": "3 of 6", "place_angstrom": [9.54, 3.67, 7.27], "bonds_of_the_Al_that_was_there_in_r2scan": "O at 1.81, O at 1.83, O at 1.83, O at 1.88, O at 2.08 Å", "the_host_cells_atoms_by_number_of_bonds_in_r2scan": {"Al": {"4": 24, "5": 19, "6": 1}, "O": {"2": 4, "3": 59, "4": 3}}, "structure_before_relaxing_made_from_the_r2scan_host": {"lattice_angstrom": [[10.36, -0.039, 0.271], [-0.034, 10.699, -0.003], [0.277, 0.0, 10.578]], "positions_angstrom": {"Al1": [6.64, 3.49, 2.89], "Al2": [4.87, 0.6, 7.61], "Al3": [2.27, 4.06, 1.76], "Al4": [3.29, 3.56, 9.6], "Al5": [0.26, 8.84, 6.88], "Al6": [3.86, 2.22, 3.16], "Al7": [3.17, 7.87, 3.93], "Al8": [5.97, -0.2, 2.23], "Al9": [10.06, 8.43, 10.14], "Al10": [8.07, 2.17, 9.55], "Al11": [4.71, -0.04, 4.65], "Al12": [8.14, 10.13, 8.16], "Al13": [0.46, 6.26, 5.13], "Al14": [3.46, 5.35, 4.43], "Al15": [5.37, 5.02, 0.51], "Al16": [1.55, 4.8, 7.58], "Al17": [7.13, 4.72, 5.48], "Al18": [10.1, 0.79, 10.67], "Al19": [1.89, 7.46, 0.78], "Al20": [8.29, 7.27, 4.02], "Al21": [7.85, 9.95, 4.78], "Al22": [5.95, 6.98, 3.01], "Al23": [2.87, 0.37, 9.79], "Al24": [0.23, 5.87, 2.11], "Al25": [1.54, 1.74, 7.71], "Al26": [4.91, 2.13, 0.48], "Al27": [2.73, 7.64, 8.69], "Al28": [7.89, 6.03, 0.9], "Al29": [6.01, 8.45, 6.64], "Al30": [8.56, 1.35, 2.71], "Al31": [9.77, 3.57, 4.16], "Al32": [2.48, 9.98, 6.29], "Al33": [5.62, 10.11, 9.77], "Al34": [0.95, 1.42, 2.79], "Al35": [4.57, 7.96, 0.97], "Al36": [2.71, 10.08, 2.18], "Al37": [4.51, 5.61, 7.4], "Al38": [10.14, 9.27, 2.44], "Al39": [4.81, 3.06, 5.75], "Al40": [7.15, 7.49, 9.43], "Al41": [9.93, 0.85, 5.75], "Al42": [10.46, 4.06, 10.46], "Al43": [6.22, 3.58, 8.28], "O44": [9.73, 6.1, 3.99], "O45": [8.01, 3.18, 8.09], "O46": [0.76, 10.31, 5.93], "O47": [9.71, 9.16, 8.56], "O48": [5.12, 10.07, 6.33], "O49": [7.03, 6.0, 4.34], "O50": [5.39, 2.39, 2.24], "O51": [5.5, 8.72, 2.36], "O52": [8.98, 8.91, 3.73], "O53": [2.1, 6.56, 4.51], "O54": [1.24, 0.91, 9.28], "O55": [1.8, 3.81, 10.6], "O56": [6.08, 3.57, 4.6], "O57": [1.96, 5.85, 1.54], "O58": [8.75, 4.0, 5.64], "O59": [3.99, 3.88, 0.65], "O60": [2.33, 10.07, 0.54], "O61": [8.89, 0.64, 4.27], "O62": [9.52, 5.29, 1.0], "O63": [4.83, 7.33, 7.3], "O64": [8.72, 0.54, 9.47], "O65": [9.81, 9.76, 0.74], "O66": [3.24, 9.4, 4.8], "O67": [7.5, 0.5, 1.72], "O68": [6.82, 5.84, 10.0], "O69": [4.52, 6.76, 4.11], "O70": [0.61, 4.18, 2.72], "O71": [6.48, 0.24, 8.48], "O72": [6.27, 4.9, 6.99], "O73": [6.35, -0.06, 4.04], "O74": [3.4, 4.04, 3.31], "O75": [10.36, 2.04, 7.15], "O76": [5.26, 6.37, 12.15], "O77": [8.5, 10.51, 6.46], "O78": [2.94, 0.8, 7.09], "O79": [3.82, 1.87, 9.85], "O80": [7.62, 7.09, 2.31], "O81": [2.41, 2.12, 2.14], "O82": [4.13, 1.72, 4.85], "O83": [1.13, 10.33, 2.92], "O84": [2.72, 6.01, 7.96], "O85": [10.08, 7.45, 6.29], "O86": [6.79, 4.61, 1.56], "O87": [3.88, 4.59, 5.97], "O88": [6.04, 8.53, 10.32], "O89": [5.19, 0.34, 0.63], "O90": [4.09, 0.24, 2.92], "O91": [7.08, 8.35, 5.21], "O92": [0.41, 2.14, 4.32], "O93": [2.04, 8.68, 7.39], "O94": [2.98, 8.29, 2.2], "O95": [10.09, 1.34, 1.84], "O96": [8.33, 3.04, 3.17], "O97": [6.45, 2.78, 9.97], "O98": [4.09, 10.17, 8.88], "O99": [7.21, 8.49, 7.98], "O100": [10.36, 4.52, 8.72], "O101": [8.67, 7.4, 10.3], "O102": [3.35, 7.56, -0.3], "O103": [0.7, 4.76, 6.04], "O104": [5.34, 2.32, 7.24], "O105": [2.33, 3.29, 8.04], "O106": [1.25, 7.65, 9.76], "O107": [4.68, 4.48, 8.83], "O108": [9.48, 2.62, 10.47], "O109": [10.73, 7.66, 2.03], "Ge110": [9.54, 3.67, 7.27]}}, "gap_in_hse06_ev": 5.53, "gap_in_r2scan_ev": 4.41, "levels": [{"charges": "+1/0", "above_valence_edge_in_hse06_ev": 3.83, "below_conduction_edge_in_hse06_ev": 1.7, "above_valence_edge_in_r2scan_ev": 2.87}, {"charges": "0/−1", "above_valence_edge_in_hse06_ev": 3.01, "below_conduction_edge_in_hse06_ev": 2.52, "above_valence_edge_in_r2scan_ev": 2.12}, {"charges": "+1/−1", "above_valence_edge_in_hse06_ev": 3.42, "below_conduction_edge_in_hse06_ev": 2.11, "above_valence_edge_in_r2scan_ev": 2.49}], "vertical_levels": [{"from_charge": "+1", "to_charge": "0", "above_valence_edge_in_hse06_ev": 5.5, "below_conduction_edge_in_hse06_ev": 0.02}, {"from_charge": "0", "to_charge": "+1", "above_valence_edge_in_hse06_ev": 1.78, "below_conduction_edge_in_hse06_ev": 3.75}, {"from_charge": "0", "to_charge": "−1", "above_valence_edge_in_hse06_ev": 5.36, "below_conduction_edge_in_hse06_ev": 0.17}, {"from_charge": "−1", "to_charge": "0", "above_valence_edge_in_hse06_ev": 0.49, "below_conduction_edge_in_hse06_ev": 5.03}], "u_by_charge_in_hse06_ev": {"0": -0.82}, "states_in_hse06": [{"charge": "+1", "unpaired_electrons": 0, "lowest_of_the_charges_tried_at_fermi_levels": "below 3.42 eV", "formation_energy_in_r2scan_ev": 2.89, "correction_included_in_hse06_ev": 0.34, "bonds_of_the_added_Ge": "O at 1.80, O at 1.81, O at 1.82, O at 1.85, O at 2.04 Å", "unpaired_electrons_tried_in_either_method": [0], "starts": {"HSE06": 1, "r²SCAN": 7}, "largest_force_ev_per_angstrom": 0.038}, {"charge": "0", "unpaired_electrons": 1, "carriers": "on or beside the defect", "formation_energy_in_r2scan_ev": 5.75, "bonds_of_the_added_Ge": "O at 1.86, O at 1.93, O at 1.94, O at 2.03, O at 2.26 Å", "atoms_with_most_spin": [{"atom": "Ge110", "spin": 0.45}, {"atom": "O100", "spin": 0.14, "from_the_added_atom_angstrom": 2.0, "bonds": "Al at 1.78, Al at 1.78, Ge at 2.03 Å"}, {"atom": "O58", "spin": 0.13, "from_the_added_atom_angstrom": 1.9, "bonds": "Al at 1.79, Al at 1.80, Ge at 1.94 Å"}], "unpaired_electrons_tried_in_either_method": [1], "starts": {"HSE06": 1, "r²SCAN": 10}, "largest_force_ev_per_angstrom": 0.028, "relaxed_positions_of_atoms_that_moved_over_0.15_angstrom": {"O45": [7.93, 3.01, 8.09], "O58": [8.71, 3.91, 5.51], "O100": [10.48, 4.61, 8.85], "Ge110": [9.42, 3.81, 7.32]}}, {"charge": "−1", "unpaired_electrons": 0, "carriers": "on or beside the defect", "lowest_of_the_charges_tried_at_fermi_levels": "above 3.42 eV", "formation_energy_in_r2scan_ev": 7.87, "correction_included_in_hse06_ev": 0.1, "bonds_of_the_added_Ge": "O at 1.88, O at 1.95, O at 2.13 Å", "unpaired_electrons_tried_in_either_method": [0, 2], "starts": {"HSE06": 1, "r²SCAN": 19}, "largest_force_ev_per_angstrom": 0.03, "relaxed_positions_of_atoms_that_moved_over_0.15_angstrom": {"Al16": [1.52, 4.69, 7.4], "Al31": [10.27, 3.67, 4.74], "O44": [9.76, 6.3, 4.02], "O45": [7.93, 3.35, 8.19], "O46": [0.77, 10.11, 5.85], "O58": [8.8, 4.16, 5.72], "O63": [4.94, 7.23, 7.23], "O70": [0.63, 4.24, 2.91], "O72": [6.14, 4.68, 6.83], "O75": [10.41, 1.79, 7.18], "O85": [10.23, 7.27, 6.55], "O92": [0.59, 2.07, 4.41], "O100": [10.42, 4.67, 8.72], "O103": [0.92, 4.72, 5.71], "Ge110": [8.78, 4.95, 7.7]}}]}